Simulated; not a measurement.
{"formula": "Sc6Ir7Al16", "space_group": "Fm-3m", "property": "surface energy and work function", "of": {"face": "(1 1 0)", "terminations": ["Sc2Ir3Al8, with 2 Al at 1.45 Å beneath it as cut", "2 Al, with 2 Sc at 0.36 Å beneath it as cut"]}, "method": {"name": "r²SCAN on a slab", "program": "dft", "known_error": "In our r²SCAN tests on four faces of Fe and Ni, work functions were 0.25 to 1.0 eV too low, and Fe's mean surface energy matched measurement; other magnets' are untested."}, "notes": ["The slab was started in the crystal's magnetic order, and no other was tried at the face.", "The surface stress is rough: in our test on one face of a metal, it went from 0.8 to 1.9 N/m with the mesh and the thickness.", "The cut breaks 16.8 Al–Al (2.75 to 2.95 Å), 13.1 Ir–Al (2.51 to 2.70 Å), 11.2 Sc–Al (2.95 to 2.97 Å), 7.5 Sc–Ir (3.12 Å) and 5.6 Sc–Sc (3.62 Å) bonds per nm², for the two new faces together.", "The slab's two sides differ, so its energy and stress are their means, and any pair of numbers is in the order of the terminations.", "The slab is bare and stoichiometric. A learned potential (PET-OMat) chose its cut and starting positions, from which r²SCAN relaxed it, with its middle held. A reconstruction may have been missed, and no other thickness was tried.", "The values leave out spin–orbit coupling."], "caution": "The crystal's structure or ground state is in some doubt; see the notes after the results.", "values": {"mean_surface_energy_J_per_m2": 1.75, "work_function_eV": [4.54, 4.09], "mean_tensile_surface_stress_averaged_over_directions_N_per_m": 2.2, "outer_atoms_move_out_from_slab_middle_A": [{"Al": 0.09, "Ir": {"least": -0.34, "greatest": -0.15}, "Sc": -0.09}, {"Al": 0.07}]}, "structure": {"cell": {"a": 12.308}, "sites": [["Sc", "24e", 0.2921, 0, 0], ["Ir", "4a", 0, 0, 0], ["Ir", "24d", 0, 0.25, 0.25], ["Al", "32f", 0.12, 0.12, 0.12], ["Al", "32f", 0.3332, 0.3332, 0.3332]], "relaxed_in": "r²SCAN", "starting_structure": "a calculated one from the Materials Project", "slab": {"atoms": 87, "thickness_A": 13.1, "surface_cell": {"a": 8.7, "b": 12.31, "gamma": 90.0}}}, "ground_state": {"method": "r²SCAN", "program": "dft", "energy_above_hull_meV_per_atom": 6, "magnetic_order": "ferromagnetic", "kind_of_order_is_decided_in_this_method": false}, "notes_on_the_results": {"notes": ["Another cut of this face gives 1.82 J/m², as the mean of its two sides.", "The remaining notes are on the crystal's structure and ground state.", "The magnetic order is undecided, since the lowest states are too close to rank with confidence. DFT often gives a metal weak moments that the real one lacks, so this one's may not be real."]}, "run_times": {"this_property": ["The learned potential PET-OMat, first guess at the structure, which DFT may not use (29 atoms): 13 s on 4 vCPUs (AMD EPYC).", "The learned potential PET-OMat, screening and relaxations of candidate slabs, 4 runs: from 70 s (at most 96 atoms, 1 face) to 3.7 min (at most 174 atoms, 3 faces) on 16 vCPUs (AMD EPYC), summing to 8.3 min.", "r²SCAN relaxation in a fixed cell, 6 runs (spin-polarised, cell with vacuum): from 2.2 min (58 atoms, 25 k-points, 7 steps) to 14 min (87 atoms, 15 k-points, 7 steps) on 16 vCPUs (AMD EPYC), summing to 38 min.", "r²SCAN single point, 8 runs (spin-polarised): from 2.2 min (58 atoms, 49 k-points, cell with vacuum) to 19 min (87 atoms, 35 k-points, cell with vacuum) on 16 vCPUs (AMD EPYC), summing to 53 min.", "Together these used 27 vCPU-hours.", "These runs were for 5 cuts of its faces together."]}}